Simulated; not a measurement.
{"material": "amorphous SiO₂/largely crystalline HfO₂ with an oxide layer of 50% Eu and 50% Lu, at 10.9×10¹⁴ cations/cm²", "family": "thinner and thicker dipole layers between amorphous silica and largely crystalline hafnia", "design": {"dopant": "Eu", "codopant": "Lu", "share": 50, "cations": 12}, "added_cations_1e14_per_cm2": {"Eu": 5.44, "Lu": 5.44}, "method": "Learned potentials made this structure. NEP89 quenched the two films, and PET-MAD relaxed them, and then, with every mass set to 25 u, melted the middle of the stack at 5000 K, held it at 3200 K for 4.5 ps, cooled it to 1400 K in 9 ps and then to 100 K, and relaxed it. r²SCAN in VASP at 420 eV (PAW, Γ point, dipole correction) then relaxed it for up to 12 steps, towards 0.12 eV/Å. Atoms tagged 0 stayed where the potentials put them, and those tagged 2 moved as one body. A threshold shift is the vacuum step of a blank, which is the same stack with a layer of HfO₂, less this stack's. The learned potential is poor for open 4f shells, so it melted Y in place of Eu, and only the DFT relaxation tells the two apart. There Eu is trivalent, with its 4f electrons held in the core, so their levels are left out of the gap. Our DFT code has no PAW file of Eu, Gd or Yb with 4f in the core, so VASP calculated these cells. The undoped ones are our DFT code's. The blank's layer has as many cations as this one. What HSE06 adds to the blank is taken from a blank with eight. No cell was tested for whether bonds still join the silica to the hafnia.", "check_against_measurements": "At this dose the method failed its check. With La, Al and Y, mean shifts from the blank were 0.37 V off, where predicting no shift gives 0.29, though the three came out in the measured order. From the stack with no layer, which wasn't the check's zero, they were 0.20 V off. The measured values were interpolated or scaled from other doses, and the other elements and quantities are unchecked at this one. No measured shift was compared for Eu. No measured shift was compared for Lu.", "limits": "There is no silicon channel, gate metal or fixed charge, and the layer was put at the interface by hand. The potentials have no explicit long-range electrostatics. PET-MAD's energies favour large dipoles more than r²SCAN's do, so it probably exaggerates differences between layers. The slab's free faces can set its gap. The melt's height is fixed by an assumed volume for each oxide, which the added thickness mostly repeats.", "note": "This is one small glass. Its step scatters from glass to glass by 0.6 to 1.2 V, depending on the layer, so only the mean of many is a prediction. A state's shares are of its weight inside VASP's PAW spheres, and another division would give other shares.", "zero_of_the_shifts": "The blank only adds HfO₂ to HfO₂, which should shift nothing, yet its vacuum step lies 0.41 ± 0.05 V from that of the stack with no layer, for an unknown cause. So the zero of these shifts is unsure by about that much, and those from the blank were mostly more negative than the measured ones.", "threshold_shift_of_all_cells_V": {"mean": -0.545, "standard_error": 0.083, "cells": 128, "mean_from_the_stack_with_no_layer": -0.135}, "r2SCAN": {"vacuum_step_hafnia_less_silica_eV": -2.066, "slab_gap_eV": 3.72, "highest_filled_state_shares": {"O": 0.97, "Si": 0.0, "Hf": 0.0, "Lu": 0.03, "Eu": 0.0}, "lowest_empty_state_shares": {"O": 0.15, "Si": 0.0, "Hf": 0.85, "Lu": 0.0, "Eu": 0.0}, "threshold_shift_V": -0.184, "largest_force_left_eV_per_angstrom": 0.275, "dopants": {"Eu": {"effective_coordination_number": 5.68, "oxygen_bond_angstrom": 2.351, "share_of_its_oxygens_on_Si": 0.65, "share_of_its_oxygens_on_Hf": 0.45}, "Lu": {"effective_coordination_number": 5.25, "oxygen_bond_angstrom": 2.18, "share_of_its_oxygens_on_Si": 0.54, "share_of_its_oxygens_on_Hf": 0.5}}, "Si_O_Si_bridges": 35, "oxygens_on_one_Si": 26, "O_O_bonds": 0}, "structure_from_the_learned_potentials": {"cell_angstrom": [10.5, 10.5, 30.0], "elements": "O O O O O Si Si Si Si O Si Si O O O O O O O O Si Si O O Si Si O O O O Si O O Si Si O O Si O O Si Si Si Si O Si O O O O O O Si Si O O O Si O O O O O Si O O O O O Si O O Hf O Hf Hf Hf Hf O O O O O O O O O O O Hf O O O O O O O O O O O O O O Hf Hf Hf O O O O O Hf Hf Hf O O O O O Hf Hf Hf Hf Hf Hf O Hf O Hf Hf O O O O O Hf Hf O O Hf O O O O O Lu Lu O Lu O O O Lu O Eu O O O Eu Eu O Lu O O O O Eu O O Eu Lu O Eu", "tags": "011010011110010011100101011000111100001111111011100001110000000000111001221111211121211221222121121212211212212121211212122122221122111121222112111111111111111111111111111111", "positions_angstrom": [[1.5, 6.109, 8.406], [9.081, 1.309, 11.98], [0.274, 9.409, 12.018], [9.453, 1.032, 5.08], [7.86, 2.067, 15.238], [4.208, 8.184, 6.085], [9.647, 2.476, 5.874], [10.134, 6.963, 16.032], [0.208, 7.829, 11.499], [4.706, 0.15, 10.968], [7.951, 5.13, 9.233], [3.072, 6.487, 8.273], [7.533, 4.379, 7.776], [7.398, 9.591, 14.963], [8.498, 3.562, 5.461], [2.8, 2.696, 7.399], [2.227, 1.427, 9.723], [6.133, 7.896, 16.394], [5.12, 0.236, 13.464], [9.347, 2.106, 7.438], [7.524, 4.675, 6.19], [8.087, 5.552, 14.415], [7.769, 8.031, 7.518], [1.933, 4.644, 14.736], [6.704, 9.218, 7.548], [0.032, 6.616, 8.711], [0.602, 0.229, 14.424], [3.265, 4.152, 5.314], [8.193, 6.123, 5.805], [9.105, 8.671, 5.278], [7.49, 8.078, 15.535], [5.992, 5.737, 11.953], [9.26, 0.47, 9.594], [6.957, 4.416, 11.968], [9.963, 10.041, 5.591], [0.976, 9.902, 5.072], [5.645, 8.907, 6.363], [2.952, 1.328, 8.263], [6.824, 1.151, 10.085], [3.386, 4.41, 12.39], [0.797, 0.756, 15.951], [4.388, 9.8, 12.332], [8.176, 0.517, 10.86], [2.616, 3.692, 13.66], [9.581, 5.361, 9.094], [2.338, 2.895, 5.842], [6.223, 3.117, 12.61], [3.64, 6.623, 9.762], [7.348, 6.546, 9.675], [3.351, 7.867, 7.438], [0.69, 3.065, 5.71], [9.98, 10.101, 7.213], [4.397, 5.188, 5.953], [5.555, 0.232, 9.59], [5.994, 9.274, 9.031], [7.568, 7.124, 14.201], [5.934, 4.643, 5.75], [2.359, 10.478, 5.687], [3.961, 5.355, 7.521], [3.424, 9.337, 5.265], [2.252, 0.192, 7.319], [2.692, 1.472, 5.092], [4.458, 0.77, 8.527], [8.807, 7.499, 6.411], [10.143, 7.243, 7.275], [4.354, 6.725, 5.338], [0.178, 7.746, 9.869], [9.582, 5.754, 15.106], [7.578, 4.097, 10.475], [9.003, 0.622, 7.995], [7.481, 0.161, 7.565], [6.801, 3.072, 17.529], [3.819, 4.965, 24.5], [4.969, 3.214, 24.924], [7.888, 8.573, 20.797], [8.68, 2.381, 17.133], [0.242, 6.686, 19.397], [2.493, 8.252, 17.01], [10.219, 3.223, 24.928], [3.922, 10.039, 20.928], [6.553, 8.524, 19.265], [1.476, 3.2, 21.304], [2.527, 3.221, 24.875], [0.844, 7.9, 15.5], [5.29, 4.965, 23.111], [8.989, 3.209, 21.018], [9.227, 1.552, 18.998], [5.289, 8.466, 23.108], [10.216, 10.222, 24.923], [5.368, 10.146, 19.545], [7.774, 10.221, 24.874], [7.816, 8.47, 22.917], [5.29, 1.468, 23.106], [6.588, 10.177, 21.282], [2.524, 10.218, 24.871], [6.575, 1.266, 19.301], [3.836, 3.376, 17.585], [2.568, 1.473, 22.916], [4.803, 0.983, 16.441], [2.567, 8.472, 22.911], [0.397, 6.403, 17.367], [4.966, 10.217, 24.921], [4.964, 6.715, 24.923], [6.157, 5.024, 19.302], [5.48, 3.079, 19.112], [1.155, 10.223, 23.398], [2.734, 1.521, 20.782], [7.818, 4.969, 22.919], [10.215, 6.719, 24.924], [1.314, 6.765, 21.229], [7.772, 6.724, 24.874], [1.571, 4.955, 19.244], [6.408, 3.217, 23.399], [7.992, 1.475, 20.774], [1.158, 3.224, 23.4], [4.114, 1.309, 19.192], [7.055, 6.743, 21.309], [7.819, 1.472, 22.918], [9.107, 10.3, 20.946], [7.776, 3.221, 24.875], [2.802, 5.011, 20.82], [3.817, 8.466, 24.497], [9.067, 8.47, 24.502], [7.652, 4.868, 20.773], [6.404, 6.717, 23.399], [9.07, 4.969, 24.503], [2.523, 6.722, 24.867], [3.822, 1.467, 24.499], [1.414, 10.243, 21.18], [3.161, 1.47, 17.401], [6.406, 10.218, 23.398], [0.039, 8.472, 23.112], [3.896, 3.402, 20.527], [6.496, 3.139, 21.134], [7.674, 9.657, 11.553], [8.198, 4.802, 12.993], [9.071, 1.472, 24.503], [2.708, 8.438, 20.781], [0.04, 1.476, 23.112], [2.568, 4.967, 22.914], [1.153, 6.721, 23.395], [1.641, 2.152, 16.182], [9.31, 5.385, 19.76], [0.038, 4.971, 23.11], [4.109, 9.026, 18.181], [3.82, 6.765, 20.341], [5.193, 9.752, 15.383], [0.045, 3.315, 19.596], [9.762, 0.758, 16.452], [7.353, 7.52, 11.526], [1.542, 1.564, 19.16], [1.881, 2.465, 12.821], [1.7, 10.314, 16.978], [0.094, 10.247, 19.427], [3.306, 8.817, 15.259], [4.357, 2.194, 12.27], [9.356, 7.186, 12.045], [4.796, 8.263, 12.353], [2.812, 10.21, 12.466], [5.894, 3.056, 15.424], [1.854, 4.549, 16.851], [10.143, 3.63, 17.441], [1.669, 8.866, 13.711], [1.639, 7.283, 12.192], [1.566, 8.41, 19.056], [8.837, 7.865, 16.43], [9.47, 8.211, 19.577], [1.018, 0.94, 11.481], [3.934, 2.897, 14.338], [3.294, 6.471, 17.265], [8.784, 0.537, 14.061], [3.8, 6.384, 11.724], [7.013, 4.88, 15.383], [5.264, 6.913, 18.303]]}, "structure_after_r2SCAN": {"cell_angstrom": [10.5, 10.5, 30.0], "elements": "O O O O O Si Si Si Si O Si Si O O O O O O O O Si Si O O Si Si O O O O Si O O Si Si O O Si O O Si Si Si Si O Si O O O O O O Si Si O O O Si O O O O O Si O O O O O Si O O Hf O Hf Hf Hf Hf O O O O O O O O O O O Hf O O O O O O O O O O O O O O Hf Hf Hf O O O O O Hf Hf Hf O O O O O Hf Hf Hf Hf Hf Hf O Hf O Hf Hf O O O O O Hf Hf O O Hf O O O O O Lu Lu O Lu O O O Lu O Eu O O O Eu Eu O Lu O O O O Eu O O Eu Lu O Eu", "tags": "011010011110010011100101011000111100001111111011100001110000000000111001221111211121211221222121121212211212212121211212122122221122111121222112111111111111111111111111111111", "positions_angstrom": [[1.5, 6.109, 8.406], [8.814, 1.301, 11.922], [-0.032, 9.325, 11.949], [9.453, 1.032, 5.08], [7.477, 1.738, 14.933], [4.208, 8.184, 6.085], [9.647, 2.476, 5.874], [9.654, 6.775, 15.759], [-0.016, 7.743, 11.451], [4.532, -0.072, 10.908], [7.927, 5.082, 9.217], [3.072, 6.487, 8.273], [7.533, 4.379, 7.776], [6.875, 9.272, 14.753], [8.498, 3.562, 5.461], [2.8, 2.696, 7.399], [2.305, 1.512, 9.759], [5.586, 7.59, 16.148], [4.808, 0.329, 13.45], [9.347, 2.106, 7.438], [7.524, 4.675, 6.19], [7.644, 5.246, 14.243], [7.769, 8.031, 7.518], [1.364, 4.625, 14.448], [6.704, 9.218, 7.548], [-0.001, 6.545, 8.683], [0.198, 0.051, 14.265], [3.265, 4.152, 5.314], [8.193, 6.123, 5.805], [9.105, 8.671, 5.278], [6.965, 7.772, 15.333], [5.704, 5.702, 11.762], [9.177, 0.444, 9.608], [6.574, 4.302, 11.75], [9.963, 10.041, 5.591], [0.976, 9.902, 5.072], [5.645, 8.907, 6.363], [2.952, 1.328, 8.263], [6.674, 1.06, 10.067], [2.916, 4.473, 12.145], [0.278, 0.517, 15.81], [4.075, 9.868, 12.357], [7.995, 0.453, 10.82], [2.098, 3.721, 13.374], [9.572, 5.268, 9.082], [2.338, 2.895, 5.842], [5.676, 3.056, 12.264], [3.614, 6.684, 9.765], [7.371, 6.514, 9.666], [3.351, 7.867, 7.438], [0.69, 3.065, 5.71], [9.98, 10.101, 7.213], [4.397, 5.188, 5.953], [5.443, 0.106, 9.596], [5.958, 9.194, 9.01], [7.1, 6.818, 14.003], [5.934, 4.643, 5.75], [2.359, 10.478, 5.687], [3.961, 5.355, 7.521], [3.424, 9.337, 5.265], [2.252, 0.192, 7.319], [2.692, 1.472, 5.092], [4.458, 0.77, 8.527], [8.807, 7.499, 6.411], [10.143, 7.243, 7.275], [4.354, 6.725, 5.338], [0.007, 7.682, 9.835], [9.13, 5.507, 14.912], [7.35, 4.015, 10.332], [9.003, 0.622, 7.995], [7.481, 0.161, 7.565], [6.202, 2.676, 17.197], [3.181, 4.668, 24.176], [4.331, 2.917, 24.601], [7.274, 8.288, 20.49], [8.1, 2.085, 16.844], [-0.37, 6.408, 19.122], [1.89, 7.949, 16.838], [9.581, 2.927, 24.605], [3.294, 9.756, 20.697], [5.983, 8.301, 18.96], [0.838, 2.918, 21.01], [1.889, 2.925, 24.552], [0.301, 7.778, 15.21], [4.651, 4.668, 22.787], [8.352, 2.925, 20.72], [8.592, 1.289, 18.739], [4.65, 8.17, 22.785], [9.577, 9.926, 24.6], [4.735, 9.855, 19.31], [7.135, 9.924, 24.55], [7.177, 8.174, 22.593], [4.652, 1.171, 22.782], [5.959, 9.88, 20.998], [1.886, 9.922, 24.548], [5.93, 0.964, 19.031], [3.284, 3.085, 17.364], [1.93, 1.177, 22.592], [4.234, 0.638, 16.252], [1.928, 8.175, 22.588], [-0.059, 6.258, 17.098], [4.328, 9.92, 24.597], [4.326, 6.418, 24.6], [5.601, 4.663, 18.988], [4.887, 2.77, 18.769], [0.516, 9.926, 23.074], [2.092, 1.25, 20.483], [7.179, 4.672, 22.595], [9.577, 6.423, 24.601], [0.679, 6.489, 20.93], [7.134, 6.427, 24.551], [0.928, 4.675, 18.97], [5.769, 2.921, 23.075], [7.354, 1.197, 20.468], [0.519, 2.927, 23.077], [3.486, 0.996, 18.948], [6.413, 6.45, 20.98], [7.181, 1.176, 22.594], [8.459, 10.023, 20.635], [7.138, 2.924, 24.552], [2.17, 4.71, 20.523], [3.178, 8.169, 24.173], [8.429, 8.173, 24.178], [7.041, 4.571, 20.473], [5.765, 6.42, 23.076], [8.432, 4.673, 24.179], [1.884, 6.425, 24.544], [3.184, 1.17, 24.176], [0.772, 9.95, 20.879], [2.613, 1.192, 17.166], [5.767, 9.922, 23.075], [-0.6, 8.175, 22.788], [3.258, 3.117, 20.203], [5.873, 2.848, 20.856], [7.542, 9.579, 11.559], [7.812, 4.563, 12.802], [8.432, 1.176, 24.18], [2.104, 8.163, 20.465], [-0.598, 1.179, 22.789], [1.93, 4.67, 22.59], [0.514, 6.424, 23.072], [1.091, 1.929, 15.987], [8.705, 5.112, 19.49], [-0.6, 4.674, 22.786], [3.44, 8.66, 18.115], [3.185, 6.447, 20.11], [4.724, 9.461, 15.146], [-0.592, 3.04, 19.314], [9.261, 0.421, 16.337], [7.208, 7.38, 11.505], [0.891, 1.298, 18.904], [1.355, 2.548, 12.483], [1.21, 10.071, 16.789], [-0.55, 9.98, 19.148], [2.824, 8.614, 15.191], [3.697, 2.237, 11.763], [9.161, 7.069, 12.038], [4.317, 8.309, 12.659], [2.508, 10.337, 12.402], [5.407, 2.628, 14.939], [1.276, 4.256, 16.576], [9.522, 3.363, 17.188], [1.396, 8.826, 13.602], [1.431, 7.266, 12.12], [0.918, 8.15, 18.792], [8.317, 7.592, 16.223], [8.862, 7.922, 19.327], [0.61, 0.9, 11.28], [3.36, 2.854, 14.01], [2.734, 6.192, 17.004], [8.408, 0.116, 13.809], [3.558, 6.417, 11.726], [6.571, 4.516, 15.16], [4.705, 6.593, 18.062]]}, "run_times": ["melt and quench of 2 cells with the learned potential PET-MAD, 64 runs (174 atoms): 2,977 to 5,186 s each on 4 vCPUs (AMD EPYC, Intel Xeon).", "r²SCAN relaxation in VASP, 128 runs (174 atoms): 2,202 to 7,858 s each on 16 vCPUs (AMD EPYC, Intel Xeon).", "HSE06 single point in VASP, 4 runs (174 atoms): 1,638 to 2,605 s each on 16 vCPUs (AMD EPYC, Intel Xeon)."]}